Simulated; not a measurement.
{"formula": "MgO2", "space_group": "Pa-3", "property": "point defect", "of": {"defect": "Mg vacancy"}, "method": {"name": "HSE06 supercell at one k-point, with the atoms held where r²SCAN left them after a search in PBEsol, and corrected for its size", "program": "VASP 6.6.1, with our DFT code for the band gap and the permittivities, and pydefect 0.10.1 for the correction", "known_error": "This sort of defect wasn't checked systematically, but donors' levels deeper than 0.1 eV were 0.3 eV from measured ones on average, and anion vacancies' 0.5 eV."}, "notes": ["The remaining notes are on the crystal's structure and ground state.", "The gap in r²SCAN is typically 20 to 30% too narrow, by our tests."], "caution": "Some of these results are doubtful; see the notes after them.", "structure": {"cell": {"a": 4.834}, "sites": [["Mg", "4a", 0, 0, 0], ["O", "8c", 0.4112, 0.4112, 0.4112]], "relaxed_in": "r²SCAN", "starting_structure": "a calculated one from the Materials Project"}, "values": {"stable_charges": null, "transition_levels": null}, "ground_state": {"method": "r²SCAN", "program": "our DFT code", "energy_above_hull_meV_per_atom": 121, "magnetic_order": "none"}, "notes_on_the_results": {"notes": ["Charges from +2 to −2 were calculated, in a supercell of 96 atoms whose images lie 9.7 Å apart. There, at one mean-value k-point, away from Γ, VASP relaxed 15 defect structures with PBEsol, and then, with r²SCAN, the best at each charge that the defect held. A relaxation stops, often at its first step in the second functional, once it is predicted to gain under 4 meV more in the first or 8 meV in the second, and that gain is counted. One that runs out of steps may have up to 50 meV left. The size correction (after Kumagai and Oba) uses a static permittivity of 6.3.", "VASP then ran HSE06 on five of the defect's structures and on the perfect cell, with the atoms held. Those are the states that were stable in r²SCAN or might become so, and the hybrid hasn't tested any other charge. The valence-band top is the perfect cell's highest level, moved by r²SCAN's step from its k-point to the true top, and the gap of 6.4 eV is HSE06's by our DFT code.", "Its levels in HSE06 aren't settled, since not every run finished soundly.", "Counting from the valence-band top, the study from r²SCAN's energies, in the same gap, has (+1/0) at 1.08 eV; (0/−1) at 1.80 eV; (−1/−2) at 2.47 eV.", "These further numbers aren't settled. By HSE06's own states, at −1 and −2, (−1/−2) lies 1.93 eV above the valence-band top."]}, "run_times": {"this_property": ["Our DFT code, r²SCAN single point (12 atoms, 5×5×5 k-mesh): 5 s on 4 vCPUs (AMD EPYC).", "Our DFT code, HSE06 single point with band energies (12 atoms, 54 k-points, bands at 2 k-points): 20 s on 16 vCPUs (AMD EPYC).", "Our DFT code, r²SCAN single point with band energies (12 atoms, 250 k-points, bands at 4 k-points): 7 s on 4 vCPUs (AMD EPYC).", "Our DFT code, r²SCAN DFPT Γ-point phonons, permittivity and Born charges with their ground state (12 atoms, 5×5×5 k-mesh, further k-points of its own for the field's response): 13 s on 16 vCPUs (AMD EPYC).", "pydefect, finite-size charge corrections, 17 runs: 2 to 3 s each on 4 vCPUs, summing to 37 s.", "Its runs, timed or not, include those on the perfect crystal, and the semilocal search for the defect's structures."]}}